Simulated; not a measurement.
{"formula": "Hf4GeC2", "space_group": "Cmcm", "property": "Bader charges", "method": {"name": "r²SCAN, with Bader's analysis of the density", "program": "our DFT code", "known_error": "In our tests on over 100 crystals, our DFT code's and VASP's mean charges of an element differed by 0.01 e in the median, and by about 0.3 e at most, in perchlorates, where our DFT code's match a calculation with all the electrons."}, "notes": ["Sites are numbered by element in the order of the structure's list, and are given only where an element's atoms differ by 0.05 e or more.", "A Bader charge is not an oxidation state: in a salt it's usually smaller, and in an alloy it also counts how the atoms share the space.", "Our own script averages the atoms' charges, and gives any maximum of the density on a bond between two like atoms of a non-metal or metalloid to those atoms.", "Electrons between the atoms, as in an electride, count as an atom's unless the density has a maximum there.", "The values leave out spin–orbit coupling."], "values": {"mean_charges_e": {"Hf": 1.58, "Ge": -1.81, "C": -2.24}, "charges_of_unlike_sites_e": {"Hf1": 1.84, "Hf2": 1.33, "Hf3": 1.58}, "mean_basin_volumes_Å3": {"Hf": 13.9, "Ge": 24.2, "C": 14.7}, "electrons_outside_the_atoms_per_formula_unit": 0.04}, "structure": {"cell": {"a": 3.397, "b": 11.133, "c": 11.566}, "sites": [["Hf", "4a", 0, 0, 0], ["Hf", "4c", 0, 0.4245, 0.25], ["Hf", "8f", 0, 0.2628, 0.6081], ["Ge", "4c", 0, 0.1082, 0.25], ["C", "8f", 0, 0.3643, 0.061]], "relaxed_in": "r²SCAN", "starting_structure": "a calculated one from the Alexandria database"}, "ground_state": {"method": "r²SCAN", "program": "our DFT code", "energy_above_hull_meV_per_atom": 43, "magnetic_order": "none"}, "notes_on_the_results": {"notes": ["The density has maxima away from the nuclei, whose 0.04 electrons per formula unit belong to no atom."]}, "run_times": {"this_property": ["Our DFT code, r²SCAN single point with Bader charges (14 atoms, 450 k-points): 26 s on 16 vCPUs (Intel Xeon)."]}}